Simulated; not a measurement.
{"formula": "Li4FeW2SbO12", "space_group": "P1", "property": "effective masses", "method": {"name": "r²SCAN+U without spin–orbit coupling or phonons, as the bare bands' conductivity masses, averaged over each edge's carriers at 300 K", "program": "The DFT code and BoltzTraP2 26.3.1"}, "notes": ["A carrier's mass is the harmonic mean over directions.", "The distance to the next band is the least at one k-point, among the states within 0.1 eV of the edge.", "Spin–orbit coupling on its heavy atoms can change the masses markedly.", "The moments are held in their order, which a real crystal may have lost at 300 K. Another order, even of nearly the same energy, can halve or double a heavy mass.", "Values are capped at 50 mₑ. A heavier mass is only rough, and the interpolation's noise can make it far too light.", "The calculated cell is nearly 4 copies of a smaller one. That folds the bands, so the next band can be the same one, brought from another wavevector.", "These masses can depend strongly on the U, and with the same U two codes differed by a quarter in one of our tests. Real carriers in such a crystal may hop as small polarons, which are left out.", "The remaining notes are on the crystal's structure and ground state.", "In our tests on oxides, the gap in r²SCAN with a U missed measured ones by 0.5 eV on average, and was about as often too wide as too narrow.", "r²SCAN+U can choose the wrong magnetic order, or give one to a crystal that really has none."], "caution": "Some of these results are doubtful; see the notes after them.", "structure": {"cell": {"a": 5.079, "b": 5.379, "c": 7.397, "alpha": 85.66, "beta": 89.96, "gamma": 89.91}, "sites": [["Li", "1a", 0, 0, 0], ["Li", "1a", 0.0065, 0.0018, 0.5267], ["Li", "1a", 0.5014, 0.3546, 0.9398], ["Li", "1a", 0.508, 0.4728, 0.5271], ["Fe", "1a", 0.0034, 0.4243, 0.728], ["W", "1a", 0.0099, 0.4199, 0.2268], ["W", "1a", 0.5009, 0.9072, 0.7297], ["Sb", "1a", 0.5077, 0.9124, 0.2308], ["O", "1a", 0.1247, 0.3923, 0.9845], ["O", "1a", 0.1883, 0.0954, 0.2888], ["O", "1a", 0.2029, 0.7246, 0.6578], ["O", "1a", 0.3152, 0.2051, 0.6652], ["O", "1a", 0.3195, 0.5902, 0.2898], ["O", "1a", 0.3771, 0.911, 0.9769], ["O", "1a", 0.6394, 0.8947, 0.4777], ["O", "1a", 0.674, 0.5943, 0.7771], ["O", "1a", 0.7061, 0.2131, 0.1497], ["O", "1a", 0.805, 0.087, 0.7789], ["O", "1a", 0.8224, 0.7159, 0.1572], ["O", "1a", 0.8798, 0.3923, 0.4606]], "relaxed_in": "r²SCAN+U (U = 2.5 eV on Fe and 3 eV on W)", "starting_structure": "a calculated one from the Alexandria database"}, "values": {"electron_mass_mₑ": 0.9, "electron_masses_by_direction_mₑ": {"at 14° from a": 0.8, "at 17° from b": 0.89, "at 19° from the normal to the ab plane": 1.1}, "electron_density_of_states_mass_mₑ": 0.87, "effective_density_of_conduction_states_at_300_K_per_cm3": 2e+19, "distance_to_the_next_conduction_band_of_its_spin_eV": 0.22, "hole_mass_mₑ": 4.5, "hole_masses_by_direction_mₑ": {"at 2° from [110]": 1.9, "at 5° from [1−10]": 8.1, "normal to the ab plane": "over 50"}, "hole_density_of_states_mass_mₑ": 7.1, "effective_density_of_valence_states_at_300_K_per_cm3": 4.8e+20, "distance_to_the_next_valence_band_of_its_spin_eV": 0.17}, "ground_state": {"method": "r²SCAN+U", "program": "dft", "energy_above_hull_meV_per_atom": 42, "magnetic_order": "antiferromagnetic"}, "notes_on_the_results": {"notes": ["Holes: 1.88 mₑ at 2° from [110], 8.05 at 5° from [1−10] and 200 normal to the ab plane, with a harmonic mean of 4.54. Their density-of-states mass, with all bands and valleys, is 7.14 mₑ. At the edge's own wavevector, the next band of its spin lies 0.33 eV lower. Among the states within 0.1 eV of the edge, that vertical distance falls to about 0.17 eV."], "on_the_method": {"known_error": "We have no test on magnets or on bands as narrow as its holes', whose masses depend strongly on the functional and the U, and whose real carriers often hop as small polarons."}}, "run_times": {"this_property": ["r²SCAN+U single point with band energies, 5 runs (40 atoms, 96 k-points, spin-polarised): from 3.9 min (bands at 68 k-points) to 9.2 min (bands at 320 k-points) on 16 vCPUs (Intel Xeon), summing to 36 min.", "BoltzTraP2, band interpolation and Boltzmann transport (40 atoms, 12 bands, 596 irreducible k-points): 7 s on 4 vCPUs (Intel Xeon).", "Together these used 9.6 vCPU-hours."]}}